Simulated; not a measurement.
{"formula": "SrMoF6", "space_group": "R-3", "property": "surface energy and band edges", "of": {"face": "(1 0 -1 1)", "terminations": ["Sr, with F at 0.66 Å beneath it as cut", "F, with F at 0.63 Å and F at 1.23 Å beneath it as cut"]}, "method": {"name": "r²SCAN+U (U = 2.7 eV on Mo) on a slab", "program": "dft"}, "notes": ["Those differ slightly, which adds to the error of any difference between the runs, and can by itself fail a check.", "The cut breaks 9.9 Sr–F (2.42 Å) bonds per nm², for the two new faces together.", "The slab's two sides differ, so its energy and stress are their means, and any pair of numbers is in the order of the terminations.", "The slab is bare and stoichiometric. A learned potential (PET-OMat) chose its cut and starting positions, from which r²SCAN+U relaxed it, with its middle held.", "The remaining notes are on the crystal's structure and ground state.", "The gap in r²SCAN+U may be too narrow, but a U on Mo or W can also open a gap in a crystal that is really a metal.", "r²SCAN+U can choose the wrong magnetic order, or give one to a crystal that really has none."], "caution": "Some of these results are doubtful; see the notes after them.", "values": {"mean_surface_energy_J_per_m2": null, "ionisation_energy_eV": null, "electron_affinity_eV": null}, "structure": {"cell": {"a": 5.499, "c": 15.843}, "sites": [["Sr", "3a", 0, 0, 0], ["Mo", "3b", 0, 0, 0.5], ["F", "18f", 0.043, 0.3871, 0.2415]], "relaxed_in": "r²SCAN+U (U = 2.7 eV on Mo)", "starting_structure": "a guess, made by putting other elements into another crystal's structure, and relaxing or resizing it with learned potentials", "slab": {"atoms": 24, "thickness_A": 13.7, "surface_cell": {"a": 5.5, "b": 6.16, "gamma": 116.5}}}, "ground_state": {"method": "r²SCAN+U", "program": "dft", "energy_above_hull_meV_per_atom": 6, "magnetic_order": "ferromagnetic", "kind_of_order_is_decided_in_this_method": false}, "notes_on_the_results": {"notes": ["The slab, or the cell that it's set against, may not have kept the crystal's state of spins and orbitals, since the slab has under a quarter of that cell's gap. More than 3.5 Å below the face, neighbouring atoms move 1.3 Å against each other as the slab relaxes, so it may no longer be a piece of this crystal. So its figures are unreliable, and none is given as a value.", "In the slab, the orbitals that have a U started from the crystal's own filling. The free atoms were slightly shaken. Some or all of the outer Mo ions ended in another filling than the crystal's. The outer ions' other fillings weren't searched, and one may lie lower.", "The remaining notes are on the crystal's structure and ground state.", "The crystal lies 6 meV per atom above another structure of this formula, one built by analogy with a form of SrCrF₆, in space group C2/m.", "The magnetic order is undecided, since the lowest states are too close to rank with confidence.", "The gap depends on the order: in r²SCAN+U and on the same k-points, another state, with opposed spins and no net moment, has a gap that is 0.08 eV wider."], "on_the_method": {"known_error": "None applies, since it gives no value."}}, "run_times": {"this_property": ["The learned potential PET-OMat, first guess at the structure, which DFT may not use (8 atoms): 11 s on 4 vCPUs (AMD EPYC).", "The learned potential PET-OMat, screening and relaxations of candidate slabs, 3 runs (at most 96 atoms): from 2.5 min (1 face) to 12 min (13 faces) on 16 vCPUs (AMD EPYC), summing to 17 min.", "r²SCAN+U relaxation in a fixed cell, 11 runs (spin-polarised): from 8 s (8 atoms, 96 k-points, 5 steps) to 6.4 min (48 atoms, 6 k-points, cell with vacuum, 14 steps) on 16 vCPUs, summing to 18 min.", "r²SCAN+U single point, 4 runs (8 atoms, spin-polarised): from 21 s (80 k-points) to 55 s (240 k-points) on 4 vCPUs (Intel Xeon), summing to 2.0 min.", "r²SCAN+U single point, 12 runs (spin-polarised): from 7 s (16 atoms, 72 k-points) to 3.4 min (40 atoms, 16 k-points, cell with vacuum) on 16 vCPUs, summing to 10 min.", "r²SCAN+U single point, 3 runs (spin-polarised, cell with vacuum): from 5.4 min (32 atoms, 16 k-points) to 70 min (40 atoms, 90 k-points) on 16 vCPUs (Intel Xeon), summing to 2.0 h.", "r²SCAN+U single point with band energies (32 atoms, 16 k-points, bands at 38 k-points, spin-polarised, cell with vacuum): 2.1 min on 16 vCPUs (Intel Xeon).", "r²SCAN+U single point with band energies (8 atoms, 4×4×4 k-mesh, bands at 1 k-point, spin-polarised): 12 s on 4 vCPUs (Intel Xeon).", "HSE06 single point with band energies (8 atoms, 4×4×4 k-mesh, bands at 1 k-point, spin-polarised): 27 s on 16 vCPUs (AMD EPYC).", "PBEsol+U single point, 2 runs (8 atoms, 25 k-points, spin-polarised): 7 s each on 4 vCPUs (AMD EPYC).", "PBEsol+U search for the lowest filling of the orbitals (8 atoms, 25 k-points, spin-polarised, light settings): 16 s on 4 vCPUs (AMD EPYC).", "HSE06 single point with band energies (8 atoms, 4×4×4 k-mesh, bands at 1 k-point, spin-polarised): 40 s on 16 vCPUs (AMD EPYC).", "HSE06 single point (24 atoms, 9 k-points, spin-polarised, cell with vacuum): 7.4 min on 16 vCPUs (AMD EPYC).", "Together these used 47 vCPU-hours.", "These runs were for 5 cuts of its faces together."]}}